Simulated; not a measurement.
{"formula": "C3H3CuN2", "space_group": "P2_1/c", "property": "band gap under pressure", "method": {"name": "r²SCAN+rVV10, from cells of slightly less and more volume with the shape and atoms relaxed, at 0 K", "program": "dft", "known_error": "In our tests of r²SCAN on nine mostly stiff crystals without moments, the gap's dE/d ln V was on average 1.0 eV from the measured one and its dE/dP 7 meV per GPa, though a soft crystal's error per GPa can be many times that."}, "notes": ["Its molecules, chains or layers are only weakly bound to one another, so the modulus, and any slope per GPa, is rough.", "The remaining notes are on the crystal's structure and ground state.", "The gap in r²SCAN+rVV10 is typically 20 to 30% too narrow, by our tests."], "values": {"gap_slope_with_pressure_meV_per_GPa": null, "gap_slope_with_log_volume_eV": null, "least_direct_gap_slope_with_log_volume_eV": 1.82, "hydrostatic_bulk_modulus_GPa": 12.3}, "structure": {"cell": {"a": 8.327, "b": 7.955, "c": 7.504, "beta": 117.07}, "sites": [["Cu", "4e", 0.1137, 0.0614, 0.1542], ["C", "4e", 0.0126, 0.1417, 0.8457], ["C", "4e", 0.2914, 0.5557, 0.1773], ["C", "4e", 0.4799, 0.5506, 0.2277], ["N", "4e", 0.0604, 0.2461, 0.2808], ["N", "4e", 0.3686, 0.0475, 0.2309], ["H", "4e", 0.2277, 0.6655, 0.0845], ["H", "4e", 0.2239, 0.0577, 0.595], ["H", "4e", 0.2742, 0.5627, 0.313]], "relaxed_in": "r²SCAN+rVV10", "starting_structure": "a measured one from the Crystallography Open Database"}, "ground_state": {"method": "r²SCAN+rVV10", "program": "dft", "energy_above_hull_meV_per_atom": 269, "band_gap_eV": 2.59, "magnetic_order": "none"}, "notes_on_the_results": {"notes": ["With 2% less and more volume (steps of 0.02 in ln V), and the shape and atoms relaxed, the pressure changes by +0.24 and −0.25 GPa, which is a bulk modulus of 12.3 GPa. Each 1% of volume changes a by −0.16%, b by 0.36% and c by 0.31%, and the angles too.", "The r²SCAN+rVV10 gap changes by −4 meV when squeezed and by −5 meV when stretched. Those make no single slope, as the bottom of the conduction bands moves to another k-point when squeezed. The squeezed side alone gives a dE/d ln V of 0.22 eV and the stretched side −0.26, and neither counts as a result.", "The least direct gap changes by −39 meV when squeezed and by +34 meV when stretched, so its dE/d ln V is 1.82 eV and its dE/dP is −147.8 meV per GPa.", "The remaining notes are on the crystal's structure and ground state.", "Its volume ends 8% smaller than in the measured structure from which it began. The calculation leaves out thermal and zero-point expansion."]}, "run_times": {"this_property": ["r²SCAN+rVV10 relaxation in a fixed cell, 9 runs (36 atoms, 90 k-points): from 14 s (1 step) to 96 s (7 steps) on 16 vCPUs (AMD EPYC), summing to 6.6 min.", "r²SCAN+rVV10 single point with band energies, 3 runs (36 atoms, 3×3×3 k-mesh, bands at 39 k-points): 11 to 12 s each on 16 vCPUs (AMD EPYC), summing to 34 s.", "Together these used 1.9 vCPU-hours."]}}